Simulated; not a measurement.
{"formula": "TlPd2S3", "space_group": "R-3m", "property": "electric field gradients and quadrupole couplings", "method": {"name": "r²SCAN", "program": "dft", "known_error": "In our tests on 74 crystals, 83 quadrupole couplings of various elements lay typically 10% from the measured ones, and within 25% four times in five, though small ones can be far off."}, "notes": ["The gradients are for atoms at rest. Vzz is the tensor's principal value of largest size. A coupling is the size of eQVzz/h, for the isotope's tabulated quadrupole moment Q (Stone, IAEA, INDC(NDS)-0833, 2021). A site's number counts its element's sites in the structure's order.", "Spin–orbit coupling is left out, which can move the gradients at and beside Tl. In our tests it moved some heavy elements' by next to nothing, and Bi's in Bi₂Se₃ by over half.", "We haven't compared a gradient at Tl with measurement, so the known error doesn't cover it."], "caution": "Some of these results are doubtful; see the notes after them.", "values": {"sites": {"Tl": {"Vzz_1e21_V_per_m2": -14.9, "asymmetry": 0.0}, "Pd1": {"Vzz_1e21_V_per_m2": null}, "Pd2": {"Vzz_1e21_V_per_m2": null}, "S": {"Vzz_1e21_V_per_m2": -3.47, "asymmetry": 0.33, "Vzz_axis": "at 51° to its shortest bond (to Pd)", "isotope": "33S", "quadrupole_coupling_size_MHz": 5.82, "highest_NQR_line_MHz": 2.96}}}, "structure": {"cell": {"a": 7.014, "c": 18.62}, "sites": [["Tl", "6c", 0, 0, 0.2045], ["Pd", "3a", 0, 0, 0], ["Pd", "9e", 0.5, 0, 0], ["S", "18h", 0.164, 0.836, 0.6009]], "relaxed_in": "r²SCAN", "starting_structure": "a calculated one from the Alexandria database"}, "ground_state": {"method": "r²SCAN", "program": "dft", "energy_above_hull_meV_per_atom": 0, "magnetic_order": "none"}, "notes_on_the_results": {"notes": ["In 10²¹ V/m², Vzz comes out as +2.26 (asymmetry 0.00) at Pd1 and −0.98 (asymmetry 0.53) at Pd2. That isn't given as a value, since it's what is left of large parts that cancel, on which our codes have disagreed.", "By Löwdin's projections, S's p orbital along the axis of Vzz holds 1.55 electrons, and the two across it 1.47 each on average. These counts move charge from anions to cations, so they compare only between sites with like neighbours, and to about 0.03 electron. In our tests an imbalance of under 0.2 electron followed the gradient poorly.", "The remaining notes are on the crystal's structure and ground state.", "Without spin–orbit coupling, a narrow gap in r²SCAN of a compound of Sb, Te, Hg or Tl can be too wide as well as too narrow."]}, "run_times": {"this_property": ["r²SCAN single point with electric field gradients (12 atoms, 162 k-points): 18 s on 4 vCPUs (Intel Xeon).", "r²SCAN single point (12 atoms, 162 k-points): 17 s on 4 vCPUs (Intel Xeon).", "Together these used 2.3 vCPU-minutes."]}}